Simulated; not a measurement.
{"formula": "Pt(NO3)2", "space_group": "P2_1/c", "property": "lattice thermal conductivity", "of": {"temperature_K": 600}, "method": {"name": "the phonons' Boltzmann equation with three-phonon, four-phonon and isotope scattering, and wave-like tunnelling between branches, on forces from r²SCAN+rVV10", "program": "The DFT code, phono3py 4.13 and FourPhonon 1.3, with our own scripts for the force constants", "known_error": "In our tests near 300 K, some in PBEsol, crystals that were too anharmonic for this method or had imaginary modes came out at 0.3 to 4 times the measured value."}, "notes": ["The crystal is taken as perfectly ordered, and any mixing of its elements on one kind of site, as in a solid solution, would usually lower the conductivity, and greatly if their masses differ widely.", "An element's sites are numbered in the order in which the structure lists them.", "Wavevectors q are in the reciprocal axes of the conventional cell.", "The values leave out spin–orbit coupling.", "The remaining notes are on the crystal's structure and ground state.", "In our tests on compounds of Rh, Ir, Pd, Pt or Au with oxygen or a halogen, the gap in r²SCAN+rVV10 was typically 30 to 50% narrower than HSE06's, which may itself be too wide.", "With spin–orbit coupling a gap in r²SCAN+rVV10 is usually too narrow, so it needn't be nearer the real one than the gap without."], "caution": "Some of these results are doubtful; see the notes after them.", "structure": {"cell": {"a": 4.717, "b": 5.834, "c": 8.16, "beta": 107.43}, "sites": [["Pt", "2a", 0, 0, 0], ["N", "4e", 0.2938, 0.183, 0.3277], ["O", "4e", 0.038, 0.1906, 0.2107], ["O", "4e", 0.3242, 0.1911, 0.9606], ["O", "4e", 0.4989, 0.0682, 0.3169]], "relaxed_in": "r²SCAN+rVV10", "starting_structure": "a guess, made by putting other elements into another crystal's structure, and relaxing or resizing it with learned potentials"}, "values": {"conductivity_W_per_m_K": null}, "ground_state": {"method": "r²SCAN+rVV10", "program": "dft", "energy_above_hull_meV_per_atom": 80, "magnetic_order": "none"}, "notes_on_the_results": {"notes": ["The conductivity isn't settled, since the calculation gives its phonons a mean width of 10.1% of their frequencies, which is too wide for the method, whose limit is 8%. That width may be the method's error, since the crystal has stiff bonds, with phonons up to 1587 cm⁻¹, and where such bonds swing, as in a molecular ion, this method can overstate four-phonon scattering. Without four-phonon scattering, whose calculated rates are unsure once they are so high, the mean width would be 2.3%. The fitted force constants give no imaginary phonon.", "Much of the heat would pass by tunnelling between modes, which this method overestimates in a crystal of weakly bound layers, chains or molecules. The solution itself came to 1.36 W/(m K), as a mean over directions. That and the figures below may be far off, and count as no values. In our tests, crystals that were too anharmonic mostly came out at 0.4 to 0.9 times their measured conductivities, but CuI at 4 times. The force constants were fitted to the forces in 78 randomly displaced supercells, with Born charges found by perturbation theory with r²SCAN.", "By direction, the solution came to 0.87 W/(m K) along a, 1.37 along b and 1.93 along c, and its principal values are 0.79, 1.37 and 1.93. The lowest lies 2° from the normal to b and c. The lowest isn't settled, since much of it is tunnelling between modes, which this method overestimates across weakly bound layers or chains.", "The heat capacity is 2.85 MJ/(m³ K). In displacements as large as classical thermal motion's, the cubic forces are 17% of the harmonic ones. The strongest bonds set that figure, which says little of a loosely held atom. Over all the modes, most of which carry little heat, the phonons' widths are on average 10.1% of their frequencies, and would be 2.3% without four-phonon scattering. Four-phonon collisions make 47% of the scattering of those that carry the heat.", "Half of the heat is carried by phonons below 40 cm⁻¹, and nine tenths below 98, in a spectrum that reaches 1587 and whose widest gap runs from 448 to 713. Half is carried by free paths of over 8.5 nm, in modes that hold 0.94% of the heat capacity. Half is carried by phonons that are faster than 2.2 km/s, and half by those that live longer than 3.4 ps. These medians follow whichever modes still carry the heat, so more scattering can raise them.", "By frequency, in steps of 25 cm⁻¹ from zero, the shares of the heat are 27, 37, 16, 9, 2, 1, 1, 0, 0 and 1%, with 5% above 250. By branch, counted from the lowest at each wavevector, the first 6 carry 26, 25, 23, 9, 7 and 1%, and the other 48 together 8%.", "These are the 8 modes with the largest shares of the heat on this mesh of 405 wavevectors, each with its number of equivalent wavevectors, its frequency, speed and lifetime, and their joint share: branch 3 at q = (0, 1/9, 0), ×2, 21 cm⁻¹, 3.3 km/s, 18 ps, 2.8%; branch 3 at q = (1/9, 1/9, 0), ×4, 32 cm⁻¹, 3.1 km/s, 9.0 ps, 2.7%; branch 3 at q = (1/9, 1/9, −1/5), ×4, 48 cm⁻¹, 4.1 km/s, 4.3 ps, 2.3%; branch 3 at q = (1/9, 0, −1/5), ×2, 39 cm⁻¹, 4.2 km/s, 5.9 ps, 2.1%; branch 2 at q = (0, 0, 1/5), ×2, 23 cm⁻¹, 2.6 km/s, 14 ps, 2.0%; branch 2 at q = (0, 1/9, 1/5), ×4, 19 cm⁻¹, 2.0 km/s, 15 ps, 2.0%; branch 2 at q = (0, 1/9, 0), ×2, 18 cm⁻¹, 2.9 km/s, 16 ps, 1.9%; branch 3 at q = (0, 1/9, 1/5), ×4, 49 cm⁻¹, 4.1 km/s, 3.4 ps, 1.9%. The modes nearest Γ also stand for the longer waves that the mesh misses, so their shares, and those of the lowest frequencies, depend on the mesh. The four-phonon rates are sampled at random, so the lifetime and share of a mode that is scattered mostly that way can be far off.", "It would be 89% higher without four-phonon scattering, the same with one isotope of each element, and 1% lower by relaxation times, which treat every collision as resisting the flow. Tunnelling between modes gives 31% of it, or 0.42 W/(m K), which is left out of the shares of the heat above. Our own correction for the longest sound waves, which phono3py's mesh samples poorly, gives 9% of the conductivity. In grains of 100 nm, whose walls scatter every phonon, it is 1.24 W/(m K), or 91% as much. That includes 0.42 W/(m K) of tunnelling, which was calculated again with the walls' scattering added to the modes' widths. Of the heat in those grains, tunnelling aside, half is carried below 43 cm⁻¹ and nine tenths below 107, and the lowest three branches carry 71%. Tunnelling isn't calculated again for the mean values without four-phonon scattering and with one isotope of each element, but is held at 0.42 W/(m K).", "By the fitted force constants, the lowest optical mode at Γ is 72 cm⁻¹, moving the atoms mostly along a, with 75% of its kinetic energy on Pt and 24% on O (14% on O3); and the lowest mode of the waves that double the cell, at q = (0, 0, 1/2), is 34 cm⁻¹, with 59% of its kinetic energy on Pt and 33% on O (13% on O3 and 10% on O2). Under 40 cm⁻¹ the fit can be off by tens of cm⁻¹, and can hide a weak instability. A mode can be low because its atoms are heavy, so these shares needn't show which atom is held most loosely.", "At 600 K its phonons are strongly damped. Heat then also shifts their frequencies, which is left out, and can change the value by a third or more. The widths and the four-phonon share may be too high, and the conductivity too low, since the crystal has stiff bonds, with phonons up to 1587 cm⁻¹, and where such bonds swing, as in a molecular ion, this method can overstate four-phonon scattering.", "A separate calculation of its harmonic spectrum, by frozen waves, found no imaginary mode at its own wavevectors.", "The remaining notes are on the crystal's structure and ground state.", "Learned potentials relaxed some other structures of this formula and put them higher, and DFT didn't calculate them, so one may still be lower."]}, "run_times": {"this_property": ["Drawing of randomly displaced supercells: 3 s on 4 vCPUs (AMD EPYC).", "r²SCAN+rVV10 single point, 82 runs: from 6 s (72 atoms, 4 k-points) to 35 s (90 atoms, 9 k-points) on 16 vCPUs (Intel Xeon), summing to 20 min.", "r²SCAN DFPT permittivity and Born charges with their ground state (18 atoms, 72 k-points, further k-points of its own for the field's response): 21 s on 16 vCPUs (Intel Xeon).", "phono3py and FourPhonon, phonon Boltzmann transport with three-phonon scattering and randomly sampled four-phonon processes, after a fit of force constants to given forces (18 atoms, 405 three-phonon q-points): 6.1 min on 16 vCPUs (AMD EPYC).", "Together these used 6.9 vCPU-hours."]}}